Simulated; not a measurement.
{"what": "The passage of one Ar atom from the gas through graphene with a divacancy whose 4 rim atoms are replaced by N.", "series": ["Gases through graphene with a divacancy whose 4 rim atoms are replaced by N (the gas changes)", "Ar through openings in graphene (the opening changes)"], "method": "Plane-wave PAW DFT in VASP 6.6.1, with Gaussian smearing of 0.05 eV, and a correction of the energy for the cell's dipole. Structures, and every value that names no other method, are from r²SCAN+rVV10 on a shifted 2×2 k-mesh, at its own lattice constant. Structures, paths and vibrations are on quicker settings (450 eV, coarser grids and softer datasets), and the values under energies are single points at 500 eV. At each minimum and top the next lower total moment was tried too. So was the next higher, if the free guest and the empty sheet have that much, if moments were opposed, or if the gap for turning a spin was under 1.2 eV. Where a low-lying state had two or more unpaired electrons on separate atoms, one start with those opposed was tried as well. The values of HSE06+D3(BJ), rev-vdW-DF2, RPBE+D3(0) are single points at those structures, from r²SCAN+rVV10's lowest spin state and any of another total within 0.4 eV, and not their own minima or saddles. D3 is added by the library dftd3, with no three-body term. Each value under energies includes the change that r²SCAN+rVV10 gave on a shifted 4×4 k-mesh. The periodic cell is neutral, with one guest, and the sheet free-standing, with no substrate or field. Spin is collinear, with no spin–orbit coupling. Energies are static, with no zero-point or thermal terms, except where they say so.", "search": "The learned potential PET-MAD-S 1.6 proposed the structures. It relaxed the gas from 36 random places and turns within the sheet, each at a fixed height and within 2.1 Å of the defect's middle, and from ten above it. From 1 of the lowest of those in which the gas and the sheet stayed whole, it pulled the gas out to both sides, which gave 1 whole way through. r²SCAN+rVV10 followed the lowest from end to end, by our own optimiser: each image was relaxed across the path, with a spring to its proposed place, and the saddles of any highest humps were then converged with no spring. A saddle's order was tested only in the gas's own vibrations. Minima were relaxed in r²SCAN+rVV10 with every atom free and the cell fixed. No way was tried on which the gas comes out in pieces or changes atoms with the sheet, and reactions weren't searched for, so a lower route or minimum may exist.", "lab_check": "This kind missed four of its five marks against measurements, in r²SCAN+rVV10, one of them only for want of two rates. The barriers out of bilayer silica's cage for Ar, Kr and Xe are 1% under, 11% over and 22% over those that we infer from release temperatures on Ru (Zhong et al., Adv. Funct. Mater. 29, 1806583), so their rise from Ar to Xe is 57% too steep. Ten wells on graphene are 19% deeper in all than values scaled from graphite's, and neon's twice as deep. Three wells' heights are within 4%. Of twelve measured limits on rates through perfect sheets, ten are met, and for two we have no rate. We found no measured barrier for a known vacancy, boundary or hole, so those are unchecked.", "known_errors": "The search can miss a lower path or minimum. Eight random cases were searched again, harder and from another seed: seven gave the same within 2 meV, and one a top 16% higher. In cells 1.8 times as large, three cases on graphene and h-BN had tops and wells within 7%. The other functionals are at the main one's lattice constant, so part of their spread is strain. In graphene and h-BN, RPBE gains about 0.8 eV for each Å by which the sheet's bonds lengthen in all, which can be most of a low barrier, and rev-vdW-DF2 a third of that. On the chalcogenides that turns the relaxations' noise into up to 0.01 eV, or all of helium's well. ", "definitions": "Energies count from the free, relaxed gas and the empty sheet, unless they say otherwise. The path runs from above the sheet to below it. A height is that of the gas's centre of mass over the sheet's middle plane, as that lies about the opening. A well is a minimum in which the gas is whole, and none of its atoms lies within 1.2 times their covalent radii's sum of one of the sheet's. A minimum that fails that test counts as bonded, but for a noble gas's. The energy that is simply called the well's is that of the lowest before the path's first hump, or where the faces are alike, of any deeper one after its last, whose mirror image would come first. One within the opening is any between the first and last humps, and can lie outside the sheet. The contacts are the shortest, and the tightest for the atoms' covalent radii, and needn't be whole shells. An element's widening is the mean move, away from the gas and within the sheet's plane, of its atom that is nearest to the gas and any up to 0.3 Å further.", "empty_sheet": {"cell": "C66N4", "lattice_constant_A": 2.456, "faces_are_alike": true, "widest_straight_channel_radius_to_the_nuclei_A": 1.91, "buckling_A": 0.31, "cell_moment_muB": 0, "about": "It was relaxed from the lowest form that an earlier search, in our DFT code, had found from starts near the plain cut. One whose atoms have hopped to other sites could be lower.", "largest_move_as_the_opening_relaxed_A": 0.17}, "free_gas": {"moment_muB": 0}, "energies": {"top_over_the_free_gas_eV": {"r²SCAN+rVV10": 6.51, "HSE06+D3(BJ)": 6.91, "rev-vdW-DF2": 6.01, "RPBE+D3(0)": 6.28}, "well_over_the_free_gas_eV": {"r²SCAN+rVV10": -0.131, "HSE06+D3(BJ)": -0.117, "rev-vdW-DF2": -0.117, "RPBE+D3(0)": -0.098}, "top_over_the_well_eV": {"r²SCAN+rVV10": 6.64, "HSE06+D3(BJ)": 7.02, "rev-vdW-DF2": 6.13, "RPBE+D3(0)": 6.38}}, "agreement": {"top_over_the_free_gas": "The 4 functionals span 0.90 eV (14% of r²SCAN+rVV10's value), and agree on the sign.", "well_over_the_free_gas": "The 4 functionals span 0.033 eV (25% of r²SCAN+rVV10's value), and agree on the sign."}, "the_gas's_vibrations_per_cm": {"about": "Harmonic, with the sheet held still, and negative where imaginary. Those under about 100 are within the noise.", "at_the_top": [281, 410], "along_the_path": -162}, "what_zero_point_energy_would_add_to_the_top_eV": 0.043, "rates": {"about": "Passages a second through one opening, from the gas at 1 bar, by harmonic transition-state theory with no tunnelling: the prefactor times exp(−top/kT). The prefactor has the ideal gas's free energy, and its vibrations and zero-point energy, free and at the top, with the sheet held still and soft or imaginary modes taken as at least 50 cm⁻¹. It counts one saddle, however many alike there are, and assumes that the opening is empty, so it's rough, by a factor of ten or more. A method whose rate would exceed that at which the gas arrives at the channel is left out.", "at_25_C": {"the_gas's_entropy_J_per_mol_K": 155, "log10_of_arrivals_per_s": 8.4, "log10_of_the_prefactor_per_s": 5.3, "log10_of_the_rate_per_s": {"r²SCAN+rVV10": -104.8, "HSE06+D3(BJ)": -111.5, "rev-vdW-DF2": -96.3, "RPBE+D3(0)": -100.9}, "spread_in_decades": 15.2}, "at_400_C": {"the_gas's_entropy_J_per_mol_K": 172, "log10_of_arrivals_per_s": 8.3, "log10_of_the_prefactor_per_s": 5.5, "log10_of_the_rate_per_s": {"r²SCAN+rVV10": -43.2, "HSE06+D3(BJ)": -46.2, "rev-vdW-DF2": -39.5, "RPBE+D3(0)": -41.5}, "spread_in_decades": 6.7}}, "well_before_the_top": {"height_A": 2.83, "from_the_axis_A": 0.42, "closest_contacts_A": ["Ar to N 3.41", "Ar to N 3.43", "Ar to N 3.47", "Ar to N 3.48", "Ar to C 3.66", "Ar to C 3.67"], "bader_charge_e": 0.0, "largest_move_of_a_sheet_atom_A": 0.01, "cell_moment_muB": 0}, "top_of_the_path": {"height_A": 0.0, "from_the_axis_A": 0.0, "closest_contacts_A": ["Ar to N 2.29", "Ar to N 2.29", "Ar to N 2.29", "Ar to N 2.29"], "bader_charge_e": 0.11, "widening_A": {"N": 0.17}, "largest_move_of_a_sheet_atom_A": 0.81, "cell_moment_muB": 0, "energy_of_deforming_the_sheet_alone_eV": 2.94}, "path": {"about": "In r²SCAN+rVV10 on the quicker settings and the coarser mesh, with the smearing's entropy. Here energies count from the first image, in which the gas is already near the sheet, at about -0.11 eV from the free gas. The images include the saddles that were climbed. The others are only roughly relaxed, on springs, and can lie a few per cent over those. Of two humps that mirror each other only one was climbed.", "images_height_A": [3.15, 2.64, 2.14, 1.65, 1.14, 0.7, 0.0, -0.69, -1.13, -1.63, -2.13, -2.64, -3.16], "images_eV": [0.0, -0.01, 0.2, 0.96, 2.8, 5.13, 6.58, 5.18, 2.84, 1.0, 0.2, -0.01, 0.0], "saddles": [{"height_A": 0.0, "eV": 6.58}]}, "structures": {"about": "Cartesian positions in Å, from r²SCAN+rVV10, of the guest and then of 24 of the sheet's atoms about its way.", "cell": [[14.737, 0.0, 0.0], [-7.368, 12.762, 0.0], [0.0, 0.0, 14.0]], "empty": ["C -1.75 2.47 -0.07", "N -0.57 1.83 -0.16", "C -1.82 3.90 -0.04", "C 1.82 -3.90 0.04", "N 0.57 -1.83 0.15", "C 1.75 -2.47 0.07", "N 1.87 0.42 -0.16", "C 3.02 -0.28 -0.07", "C 0.58 2.49 -0.13", "C 1.87 1.75 -0.13", "C -0.60 4.62 -0.05", "C 0.62 3.92 -0.06", "C 2.99 -1.72 0.00", "C 4.29 0.38 -0.04", "C 3.08 2.50 -0.06", "C 4.31 1.79 -0.05", "C -4.29 -0.38 0.04", "C -3.08 -2.50 0.06", "C -3.02 0.28 0.07", "N -1.87 -0.42 0.15", "C -2.99 1.73 0.00", "C -0.62 -3.92 0.06", "C -1.87 -1.75 0.13", "C -0.58 -2.49 0.13"], "well_before_the_top": ["Ar 0.20 0.38 2.82", "C -1.75 2.47 -0.07", "N -0.57 1.83 -0.17", "C -1.82 3.90 -0.04", "C 1.82 -3.90 0.04", "N 0.57 -1.83 0.15", "C 1.75 -2.47 0.07", "N 1.87 0.42 -0.16", "C 3.02 -0.28 -0.07", "C 0.58 2.49 -0.14", "C 1.87 1.75 -0.14", "C -0.60 4.62 -0.05", "C 0.62 3.92 -0.07", "C 2.99 -1.72 0.00", "C 4.29 0.38 -0.04", "C 3.08 2.50 -0.07", "C 4.31 1.79 -0.05", "C -4.29 -0.38 0.04", "C -3.08 -2.50 0.07", "C -3.02 0.28 0.07", "N -1.87 -0.42 0.15", "C -2.99 1.73 0.00", "C -0.62 -3.92 0.07", "C -1.87 -1.75 0.13", "C -0.58 -2.49 0.13"], "top_of_the_path": ["Ar 0.00 0.00 0.00", "C -1.75 2.49 -0.39", "N -0.61 1.99 -0.94", "C -1.82 3.92 -0.25", "C 1.82 -3.92 0.25", "N 0.61 -1.99 0.94", "C 1.75 -2.49 0.39", "N 2.03 0.46 -0.94", "C 3.03 -0.27 -0.39", "C 0.60 2.57 -0.83", "C 1.93 1.80 -0.83", "C -0.60 4.64 -0.32", "C 0.64 3.95 -0.47", "C 2.95 -1.70 0.00", "C 4.30 0.39 -0.25", "C 3.10 2.53 -0.47", "C 4.32 1.80 -0.32", "C -4.30 -0.39 0.26", "C -3.10 -2.53 0.47", "C -3.04 0.27 0.39", "N -2.03 -0.46 0.94", "C -2.95 1.70 0.00", "C -0.64 -3.95 0.47", "C -1.93 -1.80 0.83", "C -0.60 -2.57 0.83"]}, "run_times": ["r²SCAN+rVV10 relaxations of the perfect sheet's unit in VASP, at eight lattice constants (2 atoms): 292 s on 8 vCPUs (AMD EPYC).", "r²SCAN+rVV10 relaxation in VASP, with any trials of other spin states, 5 runs (70 to 71 atoms): 997 to 1,942 s each on 16 vCPUs (AMD EPYC).", "a search for resting places and paths, by the learned potential PET-MAD-S 1.6 (71 atoms): 254 s on 8 vCPUs (AMD EPYC).", "r²SCAN+rVV10 relaxation of one image across its path, in VASP, 14 runs (71 atoms): 256 to 788 s each on 16 vCPUs (AMD EPYC, Intel Xeon).", "r²SCAN+rVV10 search for a saddle in VASP, with the guest's vibrations and any trials of other spin states there (71 atoms): 3,076 s on 16 vCPUs (Intel Xeon).", "single points in VASP, with any trials of other spin states, by r²SCAN+rVV10, rev-vdW-DF2, RPBE+D3(0), 3 runs (70 to 71 atoms): 3,658 to 6,404 s each on 16 vCPUs (AMD EPYC, Intel Xeon).", "single points in VASP, with any trials of other spin states, by r²SCAN+rVV10, HSE06+D3(BJ), 3 runs (70 to 71 atoms): 1,982 to 2,493 s each on 32 vCPUs (AMD EPYC, Intel Xeon).", "single points in VASP, with any trials of other spin states, by r²SCAN+rVV10 (70 atoms): 1,160 s on 16 vCPUs (AMD EPYC).", "single points in VASP, with any trials of other spin states, by r²SCAN+rVV10, rev-vdW-DF2, RPBE+D3(0) (1 atoms): 249 s on 8 vCPUs (AMD EPYC).", "single points in VASP, with any trials of other spin states, by r²SCAN+rVV10, HSE06+D3(BJ) (1 atoms): 208 s on 8 vCPUs (AMD EPYC).", "single points in VASP, with any trials of other spin states, by r²SCAN+rVV10 (1 atoms): 88 s on 8 vCPUs (AMD EPYC)."]}